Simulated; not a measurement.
{"formula": "Ti2Ta", "space_group": "P-1", "property": "relaxed structure and formation energy", "method": {"name": "r²SCAN", "program": "dft", "known_error": "On alloys and other crystals with few anions or none in our tests, it missed measured formation enthalpies by 0.05 eV per atom and volumes by 1.5% on average. Its competing phases and elements may have used any of our builds. Put on one zero, their energies agreed within 0.13 meV per atom in nine of ten, but about one magnetic run in fifty ended in another state."}, "notes": ["A learned potential took the relaxation's first steps, and DFT finished it. No distortion of lower symmetry was looked for, except any that an order of spins or orbitals brings, so the crystal may be unstable against one.", "The values with spin–orbit coupling rest on a further run, with no atom moved and the spins started along c. All the others leave it out.", "The hull is built from a list of measured and predicted phases of these elements, in the same method. Most of those were relaxed by a learned potential and then loosely by DFT, which in a few left the potential's cell as it was.", "In our tests the cohesive energies of 22 transition metals missed by 0.4 eV per atom on average, and a compound carries its elements' errors in proportion.", "The states at the Fermi level are averaged over about 0.1 eV.", "A label such as Ti1 counts that element's sites, in the structure's order.", "The formation energy is relative to ω-Ti (lower in r²SCAN than its usual form) and bcc Ta.", "Our list of phases has no other structure of this formula, so none was compared."], "caution": "Some of these results are doubtful; see the notes after them.", "structure": {"cell": {"a": 2.834, "b": 5.485, "c": 7.135, "alpha": 77.86, "beta": 83.66, "gamma": 77.51}, "sites": [["Ti", "2i", 0.0512, 0.4211, 0.3293], ["Ti", "2i", 0.3815, 0.9, 0.3336], ["Ta", "2i", 0.2497, 0.7549, 0.986]], "relaxed_in": "r²SCAN", "before_relaxation": {"source": "a calculated one from the Alexandria database", "space_group": "P-1", "cell": {"a": 2.869, "b": 5.443, "c": 7.085, "alpha": 78.21, "beta": 84, "gamma": 77.99}, "sites": [["Ti", "2i", 0.0368, 0.4238, 0.327], ["Ti", "2i", 0.3818, 0.8971, 0.3392], ["Ta", "2i", 0.2616, 0.7562, 0.9848]]}}, "values": {"formation_energy_eV_per_atom": 0.068, "energy_above_hull_meV_per_atom": 71, "cohesive_energy_eV_per_atom": 5.71, "band_gap_eV": 0.0, "states_at_fermi_level_per_eV_per_atom": 1.21, "unenhanced_sommerfeld_coefficient_mJ_per_K2_per_mol_of_atoms": 2.85, "density_g_per_cm3": 8.7, "volume_Å3_per_atom": 17.6, "magnetic_order": "ferrimagnetic", "kind_of_order_is_decided_in_this_method": false, "net_moment_μB_per_formula_unit": 0.06, "formation_energy_with_spin_orbit_eV_per_atom": 0.064, "band_gap_with_spin_orbit_eV": 0.0, "dimensions_of_bonding": 3, "is_polar": false, "nearest_neighbours_Å": {"Ti–Ti": 2.72, "Ta–Ta": 2.79}, "neighbours": {"Ti1": "8 Ti at 2.72 to 3.05 Å and 4 Ta (3 at 2.82 to 3.00 and 1 at 3.47 Å)", "Ti2": "9 Ti at 2.80 to 3.23 Å and 4 Ta at 2.84 to 3.39 Å", "Ta": "6 Ta (4 at 2.79 to 2.83 and 2 at 3.35 to 3.36 Å) and 8 Ti at 2.82 to 3.47 Å"}, "lowest_mixture_of_other_formulas": [{"formula": "Ti", "share_of_atoms": 0.667}, {"formula": "Ta", "space_group": "P-42_1m", "share_of_atoms": 0.333, "formation_energy_eV_per_atom": -0.01, "lies_below_the_elements_reference": true, "structure_is_from": "the Materials Project"}], "energy_above_that_mixture_meV_per_atom": 71}, "notes_on_the_results": {"notes": ["Another order lies about as low in the rougher runs, and the net moment is small, so the kind of order isn't decided.", "DFT often gives a metal weak moments that the real one lacks, so this one's may not be real.", "Its states at the Fermi level have no value with spin–orbit coupling, since the ground state and the further runs with it and without it don't all have the same net moment, which may or may not be the coupling's doing."]}, "run_times": {"relaxation_and_ground_state": ["The learned potential PET-MAD, first guess at the structure, which DFT may not use (6 atoms): 11 s on 4 vCPUs (AMD EPYC).", "r²SCAN single point, 2 runs (6 atoms): 16 s (336 k-points, light settings) and 34 s (96 k-points, spin-polarised) on 4 vCPUs (Intel Xeon).", "r²SCAN single point, 17 runs: from 5 s (6 atoms, 336 k-points, spin-polarised, light settings) to 53 s (12 atoms, 480 k-points, spin-polarised) on 16 vCPUs, summing to 5.4 min.", "r²SCAN relaxation, 5 runs: from 23 s (6 atoms, 392 k-points, 7 steps) to 98 s (12 atoms, 480 k-points, spin-polarised, 7 steps) on 16 vCPUs, summing to 4.6 min.", "r²SCAN single point, 21 runs (spin-polarised, light settings): from 21 s (12 atoms, 168 k-points) to 87 s (6 atoms, 336 k-points) on 16 vCPUs, summing to 16 min.", "r²SCAN single point with band energies (6 atoms, 960 k-points, bands at 1,042 k-points, spin-polarised): 22 s on 16 vCPUs (AMD EPYC).", "r²SCAN single point with density of states (6 atoms, 200 k-points, 1,600-point k-mesh for the density of states, spin-polarised): 19 s on 16 vCPUs (Intel Xeon).", "r²SCAN+SOC single point with density of states (6 atoms, 200 k-points, 1,600-point k-mesh for the density of states): 2.0 min on 16 vCPUs (Intel Xeon).", "Together these used 7.8 vCPU-hours."]}}